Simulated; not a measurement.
{"formula": "Cs2CmF6", "space_group": "P-3m1", "property": "effective masses", "method": {"name": "r²SCAN without spin–orbit coupling or phonons, as the bare bands' conductivity masses, averaged over each edge's carriers at 300 K", "program": "The DFT code and BoltzTraP2 26.3.1"}, "notes": ["A carrier's mass is the harmonic mean over directions.", "The distance to the next band is the least at one k-point, among the states within 0.1 eV of the edge.", "A density-of-states mass is that of one band with both spins which would hold as many carriers.", "The moments are held in their order, which a real crystal may have lost at 300 K. Another order, even of nearly the same energy, can halve or double a heavy mass.", "Values are capped at 50 mₑ. A heavier mass is only rough, and the interpolation's noise can make it far too light.", "In reality an actinide's 5f bands are much changed by spin–orbit coupling and by correlation, which are left out, so the figures for any edge that is made of them are only a rough guide.", "The remaining notes are on the crystal's structure and ground state.", "Nearly all the compounds of Cm from which the hull is built are copies of like elements' compounds, so a missing competing phase is likelier than usual.", "A partly filled 5f shell has several states in r²SCAN, and a calculation can end in one that is up to 0.1 eV per atom above the lowest, with another gap and another ranking of the magnetic orders.", "The ground state's moments on curium are the spins alone, without the orbital moments that spin–orbit coupling brings. The real moments on curium, and their order, may be quite different, or they may vanish.", "r²SCAN puts the filled 5f levels of curium too high and the empty ones too low, so the real gap may be much wider than r²SCAN's, as it was by 1.5 to 2 eV in our tests of three dioxides.", "With spin–orbit coupling a gap in r²SCAN is usually too narrow, so it needn't be nearer the real one than the gap without.", "r²SCAN can choose the wrong magnetic order, or give one to a crystal that really has none."], "caution": "Some of these results are doubtful; see the notes after them.", "values": {"electron_mass_mₑ": "over 50", "electron_masses_by_direction_mₑ": {"in the ab plane": "over 50", "along c": "over 50"}, "electron_density_of_states_mass_mₑ": 20, "effective_density_of_conduction_states_at_300_K_per_cm3": 2.2e+21, "conduction_bottom_at": "A", "distance_to_the_next_conduction_band_of_its_spin_eV": "over 5", "distance_to_the_conduction_bottom_of_the_other_spin_eV": 2.63, "hole_mass_mₑ": 34, "hole_masses_by_direction_mₑ": {"in the ab plane": 25, "along c": "over 50"}, "hole_density_of_states_mass_mₑ": 25, "effective_density_of_valence_states_at_300_K_per_cm3": 3.1e+21, "valence_top_at": "Γ", "distance_to_the_next_valence_band_of_its_spin_eV": 0.0, "distance_to_the_valence_top_of_the_other_spin_eV": 1.56}, "structure": {"cell": {"a": 6.647, "c": 4.843}, "sites": [["Cs", "2d", "1/3", "2/3", 0.2927], ["Cm", "1a", 0, 0, 0], ["F", "6i", 0.1612, 0.8388, 0.7744]], "relaxed_in": "r²SCAN", "starting_structure": "a guess, made by putting other elements into another crystal's structure, with its cell estimated from like compounds, by learned potentials and a fit to DFT's volumes"}, "ground_state": {"method": "r²SCAN", "program": "dft", "energy_above_hull_meV_per_atom": 3, "magnetic_order": "ferromagnetic", "kind_of_order_is_decided_in_this_method": false}, "notes_on_the_results": {"notes": ["Electrons, whose edge lies at A: 200 mₑ in the ab plane and 120 along c, with a harmonic mean of 160. Their density-of-states mass, that of one band with both spins which would hold as many carriers as all their valleys do, is 19.7 mₑ. At the edge's own wavevector, the next band of its spin lies 7.05 eV higher. Among the states within 0.1 eV of the edge, that vertical distance falls to about 5.49 eV. The other spin's edge lies about 2.63 eV higher.", "The valence band comes within 0.02 eV of its top at A too.", "Holes, whose edge lies at Γ: 24.6 mₑ in the ab plane and 170 along c, with a harmonic mean of 34.5. Their band comes within 0.02 eV of that edge at A, where the gap counts as direct. Their density-of-states mass, that of one band with both spins which would hold as many carriers as all their valleys do, is 24.7 mₑ. Two bands of one spin meet at the edge, to within 5 meV. The other spin's edge lies about 1.56 eV lower.", "The gap of these bands, 0.66 eV, is well under HSE06's, 2.55, so their edges may be other states than the real ones, or have other shapes.", "The remaining notes are on the crystal's structure and ground state.", "The magnetic order is undecided, since the lowest states are too close to rank with confidence."], "on_the_method": {"known_error": "We have no test on magnets or on bands as narrow as its electrons' and holes', whose masses depend strongly on the functional, and whose real carriers often hop as small polarons."}}, "run_times": {"this_property": ["r²SCAN single point with band energies, 4 runs (9 atoms, 288 k-points, spin-polarised): from 25 s (bands at 53 k-points) to 48 s (bands at 320 k-points) on 16 vCPUs (Intel Xeon), summing to 2.3 min.", "BoltzTraP2, band interpolation and Boltzmann transport (9 atoms, 3 bands, 80 irreducible k-points): 2 s on 4 vCPUs (AMD EPYC).", "Together these used 36 vCPU-minutes."]}}